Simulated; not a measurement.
{"material": "amorphous SiO₂/largely crystalline HfO₂ with an oxide layer of 50% Dy and 50% Pa", "family": "dipole layers between amorphous silica and largely crystalline hafnia", "design": {"dopant": "Dy", "codopant": "Pa", "share": 50}, "added_cations_1e14_per_cm2": {"Dy": 3.63, "Pa": 3.63}, "method": "Learned potentials made this structure. NEP89 quenched the two films, and PET-MAD relaxed them, and then, with every mass set to 25 u, melted the middle of the stack at 5000 K, held it at 3200 K for 4.5 ps, cooled it to 1400 K in 9 ps and then to 100 K, and relaxed it. r²SCAN in our DFT code at 500 eV (PAW, Γ point, dipole correction) then relaxed it for up to 12 steps, towards 0.12 eV/Å. Atoms tagged 0 stayed where the potentials put them, and those tagged 2 moved as one body. The undoped stacks' and crystalline oxides' values were calculated beforehand in our DFT code, with the same PAW files. A threshold shift is the vacuum step of a blank, which is the same stack with a layer of HfO₂, less this stack's. The learned potential is poor for open 4f shells, so it melted Y in place of Dy, and only the DFT relaxation tells the two apart. There Dy is trivalent, with its 4f electrons held in the core, so their levels are left out of the gap.", "check_against_measurements": "This method missed its check: for six elements, differences between mean shifts were 0.32 V off, where 0.25 was allowed and predicting no change gives 0.44. That supports a large change's direction, and not its size. The other quantities are unchecked. Measured with Dy alone, in other stacks: about −0.25 V from a 1 nm cap, of which an unknown share reached the interface (Van Elshocht et al., Journal of Vacuum Science and Technology B 27, 209, 2009). No measured shift was compared for Pa.", "limits": "There is no silicon channel, gate metal or fixed charge, and the layer was put at the interface by hand. The potentials have no explicit long-range electrostatics. PET-MAD's energies favour large dipoles more than r²SCAN's do, so it probably exaggerates differences between layers. The slab's free faces can set its gap. The melt's height is fixed by an assumed volume for each oxide, which the added thickness mostly repeats.", "note": "This is one small glass. Its step scatters from glass to glass by 0.6 to 1.2 V, depending on the layer, so only the mean of many is a prediction. A state's shares are as our DFT code divides it among the atoms, and another division would give other shares.", "caution": "Some of these results are doubtful; see the notes after them.", "zero_of_the_shifts": "The blank only adds HfO₂ to HfO₂, which should shift nothing, yet its vacuum step lies 0.26 ± 0.05 V from that of the stack with no layer, for an unknown cause. So the zero of these shifts is unsure by about that much, and those from the blank were mostly more negative than the measured ones. This layer's mean shift is negative from the blank and positive from the stack with no layer, so the calculation doesn't show which way it moves a threshold.", "threshold_shift_of_all_cells_V": {"mean": -0.192, "standard_error": 0.068, "cells": 128, "mean_from_the_stack_with_no_layer": 0.073}, "r2SCAN": {"vacuum_step_hafnia_less_silica_eV": -2.309, "slab_gap_eV": 2.265, "highest_filled_state_shares": {"Si": 0.04, "O": 0.96, "Hf": 0.0, "Dy": 0.0, "Pa": 0.0}, "lowest_empty_state_shares": {"Si": 0.0, "O": 0.09, "Hf": 0.0, "Dy": 0.0, "Pa": 0.9}, "threshold_shift_V": 0.287, "largest_force_left_eV_per_angstrom": 0.109, "dopants": {"Dy": {"effective_coordination_number": 6.14, "oxygen_bond_angstrom": 2.291, "share_of_its_oxygens_on_Si": 0.43, "share_of_its_oxygens_on_Hf": 0.57}, "Pa": {"effective_coordination_number": 5.72, "oxygen_bond_angstrom": 2.195, "share_of_its_oxygens_on_Si": 0.25, "share_of_its_oxygens_on_Hf": 0.75}}, "Si_O_Si_bridges": 43, "oxygens_on_one_Si": 11, "O_O_bonds": 0}, "structure_from_the_learned_potentials": {"cell_angstrom": [10.5, 10.5, 29.0], "elements": "Si O Si O Si O Si Si O O O Si O Si O O O Si O O O O Si O Si O O O O Si O O O O O O Si Si Si Si Si O O O O O Si O O O O O O O O O Si O O O Si Si O O O Si O Si O O Si Si O O Hf Hf O O Hf O Hf O O O O Hf Hf O Hf O Hf O O Hf O O O O O Hf O Hf O O O O Hf O O O O Hf O O Hf O O Hf Hf O O Hf O Hf Hf O Hf O O O Hf O O O Hf O O O O O O Hf Hf O O Dy Pa O O O Pa O O O Dy O O O O O Pa O Dy Pa O O O Dy", "tags": "010100001111110111111101100110010010111010000111100000100001010011010010121221122121122112221112211121211111221211112211122212121221221222121222111111111111111111111111", "positions_angstrom": [[3.743, 9.258, 7.154], [5.665, 3.539, 10.67], [0.996, 9.025, 6.312], [1.571, 10.082, 10.277], [5.669, 6.847, 7.32], [3.729, 0.395, 7.367], [1.188, 6.043, 5.993], [9.689, 3.949, 5.762], [8.054, 0.058, 10.283], [2.819, 7.684, 12.36], [9.959, 8.326, 16.07], [8.698, 1.359, 9.37], [1.28, 7.572, 10.182], [1.599, 4.205, 10.693], [6.398, 7.084, 8.745], [4.531, 7.934, 14.205], [4.004, 1.557, 10.932], [3.011, 7.43, 13.975], [0.384, 4.487, 9.688], [7.68, 3.8, 12.444], [2.597, 5.974, 14.481], [1.17, 3.031, 11.693], [3.985, 4.706, 6.114], [6.539, 6.119, 13.497], [0.415, 0.281, 11.191], [5.349, 4.508, 5.189], [6.988, 3.467, 7.022], [8.22, 2.882, 10.009], [10.099, 1.368, 10.418], [10.188, 5.199, 8.427], [9.614, 4.097, 7.389], [8.864, 5.453, 14.272], [8.946, 6.193, 8.712], [3.477, 3.138, 6.353], [1.603, 5.472, 11.72], [4.702, 2.614, 8.435], [4.234, 1.373, 12.541], [8.328, 9.316, 11.218], [4.366, 2.877, 9.996], [4.295, 1.884, 7.05], [7.256, 3.836, 10.847], [2.595, 9.152, 6.005], [4.532, 5.652, 7.365], [8.241, 4.316, 5.056], [0.747, 9.041, 7.923], [3.045, 3.868, 10.055], [1.445, 7.101, 11.733], [8.303, 7.923, 10.413], [7.336, 9.067, 12.46], [8.18, 1.117, 6.018], [0.695, 7.567, 5.646], [9.844, 1.242, 8.027], [0.072, 10.287, 5.824], [0.232, 5.026, 5.175], [9.893, 9.612, 11.818], [2.716, 5.594, 5.589], [6.854, 4.629, 5.871], [5.634, 1.477, 6.238], [7.288, 1.22, 8.429], [6.994, 3.762, 14.878], [9.772, 1.103, 6.376], [7.473, 4.821, 13.715], [5.046, 8.304, 6.817], [3.22, 8.6, 8.547], [7.368, 5.426, 10.55], [7.711, 6.671, 9.605], [6.85, 6.189, 6.381], [1.72, 8.833, 9.22], [0.929, 5.877, 7.604], [10.278, 2.436, 5.578], [1.58, 2.32, 13.068], [7.044, 1.832, 6.933], [0.349, 7.331, 12.917], [3.175, 3.105, 21.931], [3.121, 10.205, 19.747], [1.926, 6.597, 23.517], [6.029, 4.851, 23.941], [7.167, 1.232, 19.708], [8.335, 10.044, 19.792], [0.78, 4.848, 23.944], [1.927, 3.099, 23.517], [1.96, 8.426, 19.946], [8.424, 3.098, 21.932], [4.227, 1.417, 20.39], [9.604, 1.253, 20.322], [9.838, 8.347, 22.413], [7.176, 3.099, 23.518], [9.651, 10.123, 18.199], [3.1, 3.098, 19.804], [0.782, 8.348, 23.938], [4.589, 8.351, 22.413], [5.703, 10.101, 22.128], [6.042, 10.076, 14.836], [6.033, 1.487, 18.066], [7.629, 1.336, 16.665], [0.781, 1.349, 23.94], [8.423, 6.602, 21.931], [1.814, 6.509, 18.118], [1.854, 4.773, 19.956], [6.485, 8.079, 13.936], [3.222, 4.852, 23.889], [5.496, 4.888, 18.34], [0.452, 6.596, 22.128], [2.041, 10.03, 17.869], [4.516, 6.671, 18.526], [7.065, 6.284, 18.244], [2.946, 6.644, 19.788], [9.629, 8.339, 20.235], [0.454, 3.099, 22.127], [3.173, 10.098, 21.93], [4.412, 8.522, 20.239], [9.839, 4.847, 22.414], [7.093, 8.323, 20.024], [2.023, 3.483, 17.634], [5.593, 8.434, 18.564], [0.103, 5.193, 16.314], [8.473, 1.353, 23.889], [1.925, 10.098, 23.515], [8.376, 6.734, 19.838], [4.49, 4.739, 20.182], [2.182, 8.65, 14.772], [9.839, 1.35, 22.414], [6.031, 1.349, 23.943], [7.175, 6.6, 23.516], [8.554, 2.909, 19.772], [3.223, 8.349, 23.888], [0.545, 4.913, 18.268], [3.223, 1.351, 23.883], [4.593, 8.6, 16.729], [8.47, 4.85, 23.886], [4.589, 4.85, 22.414], [9.315, 4.828, 20.215], [8.474, 8.35, 23.889], [8.423, 10.101, 21.932], [8.539, 9.824, 16.395], [5.702, 3.1, 22.129], [3.174, 6.6, 21.931], [6.032, 8.352, 23.94], [2.592, 1.411, 15.993], [0.45, 10.098, 22.128], [7.493, 8.055, 15.623], [4.591, 1.349, 22.412], [7.177, 10.1, 23.518], [5.702, 6.601, 22.126], [0.028, 0.478, 15.939], [8.672, 6.351, 16.348], [7.02, 1.581, 14.601], [5.756, 1.721, 12.924], [9.942, 3.047, 18.272], [1.052, 0.765, 12.707], [3.467, 3.262, 15.989], [1.026, 3.102, 14.342], [9.674, 6.559, 18.315], [5.15, 1.769, 15.981], [0.146, 9.361, 14.1], [3.786, 0.054, 13.355], [3.217, 2.483, 13.27], [4.723, 10.426, 18.418], [4.689, 4.783, 16.475], [6.979, 3.48, 18.576], [0.778, 1.296, 17.616], [4.469, 2.909, 18.221], [0.556, 5.243, 14.184], [3.952, 9.978, 15.47], [7.163, 9.678, 17.932], [8.607, 0.041, 14.456], [1.84, 1.483, 19.513], [0.602, 8.33, 18.226]]}, "structure_after_r2SCAN": {"cell_angstrom": [10.5, 10.5, 29.0], "elements": "Si O Si O Si O Si Si O O O Si O Si O O O Si O O O O Si O Si O O O O Si O O O O O O Si Si Si Si Si O O O O O Si O O O O O O O O O Si O O O Si Si O O O Si O Si O O Si Si O O Hf Hf O O Hf O Hf O O O O Hf Hf O Hf O Hf O O Hf O O O O O Hf O Hf O O O O Hf O O O O Hf O O Hf O O Hf Hf O O Hf O Hf Hf O Hf O O O Hf O O O Hf O O O O O O Hf Hf O O Dy Pa O O O Pa O O O Dy O O O O O Pa O Dy Pa O O O Dy", "tags": "010100001111110111111101100110010010111010000111100000100001010011010010121221122121122112221112211121211111221211112211122212121221221222121222111111111111111111111111", "positions_angstrom": [[3.743, 9.258, 7.154], [5.648, 3.612, 10.64], [0.996, 9.025, 6.312], [1.669, 10.238, 10.129], [5.669, 6.847, 7.32], [3.729, 0.395, 7.367], [1.188, 6.043, 5.993], [9.689, 3.949, 5.762], [8.142, 0.19, 10.365], [2.852, 7.941, 12.238], [10.376, 8.273, 15.773], [8.714, 1.444, 9.351], [1.229, 7.698, 10.135], [1.629, 4.247, 10.692], [6.398, 7.084, 8.745], [4.803, 7.99, 13.847], [4.225, 1.402, 10.856], [3.28, 7.501, 13.778], [0.383, 4.506, 9.722], [7.697, 3.766, 12.376], [2.917, 5.999, 14.174], [1.123, 3.401, 12.014], [3.985, 4.706, 6.114], [6.878, 6.079, 13.727], [0.522, 0.406, 11.061], [5.349, 4.508, 5.189], [6.988, 3.467, 7.022], [8.211, 2.979, 9.925], [10.175, 1.551, 10.411], [10.188, 5.199, 8.427], [9.614, 4.097, 7.389], [9.27, 5.315, 13.98], [8.946, 6.193, 8.712], [3.477, 3.138, 6.353], [1.952, 5.618, 11.48], [4.702, 2.614, 8.435], [4.438, 1.295, 12.467], [8.495, 9.362, 11.152], [4.41, 2.797, 9.996], [4.295, 1.884, 7.05], [7.248, 3.91, 10.794], [2.595, 9.152, 6.005], [4.532, 5.652, 7.365], [8.241, 4.316, 5.056], [0.747, 9.041, 7.923], [2.972, 3.596, 10.108], [1.562, 7.185, 11.618], [8.369, 8.044, 10.249], [7.608, 8.994, 12.437], [8.18, 1.117, 6.018], [0.695, 7.567, 5.646], [9.844, 1.242, 8.027], [0.072, 10.287, 5.824], [0.232, 5.026, 5.175], [10.091, 9.659, 11.668], [2.716, 5.594, 5.589], [6.854, 4.629, 5.871], [5.634, 1.477, 6.238], [7.288, 1.22, 8.429], [7.482, 3.677, 14.874], [9.772, 1.103, 6.376], [7.785, 4.752, 13.674], [5.046, 8.304, 6.817], [3.22, 8.6, 8.547], [7.39, 5.522, 10.602], [7.731, 6.728, 9.588], [6.85, 6.189, 6.381], [1.743, 8.906, 9.183], [0.929, 5.877, 7.604], [10.278, 2.436, 5.578], [1.798, 2.346, 13.064], [7.044, 1.832, 6.933], [0.487, 7.282, 12.828], [3.743, 3.016, 21.563], [3.647, 10.095, 19.368], [2.494, 6.507, 23.149], [6.597, 4.762, 23.573], [7.692, 1.157, 19.416], [8.865, 9.957, 19.472], [1.348, 4.758, 23.576], [2.495, 3.01, 23.149], [2.49, 8.344, 19.572], [8.992, 3.009, 21.564], [4.854, 1.328, 19.954], [10.148, 1.186, 19.956], [10.406, 8.258, 22.045], [7.744, 3.01, 23.15], [10.194, 10.08, 17.898], [3.57, 3.023, 19.464], [1.35, 8.258, 23.57], [5.157, 8.262, 22.045], [6.272, 10.011, 21.76], [6.339, 10.078, 14.69], [6.448, 1.448, 17.871], [7.989, 1.255, 16.443], [1.35, 1.26, 23.572], [8.991, 6.513, 21.563], [2.27, 6.39, 17.796], [2.336, 4.684, 19.656], [6.752, 8.083, 13.932], [3.791, 4.763, 23.521], [5.968, 4.825, 17.995], [1.02, 6.506, 21.76], [2.568, 9.915, 17.479], [4.976, 6.571, 18.241], [7.511, 6.247, 17.912], [3.404, 6.531, 19.457], [10.172, 8.246, 19.872], [1.022, 3.01, 21.759], [3.741, 10.009, 21.562], [4.981, 8.496, 19.866], [10.407, 4.758, 22.046], [7.619, 8.214, 19.736], [2.448, 3.394, 17.376], [6.147, 8.276, 18.209], [0.522, 5.147, 16.019], [9.042, 1.263, 23.521], [2.493, 10.008, 23.146], [8.887, 6.664, 19.498], [5.0, 4.637, 19.849], [2.538, 8.622, 14.765], [10.407, 1.26, 22.046], [6.599, 1.26, 23.575], [7.743, 6.511, 23.148], [9.052, 2.821, 19.431], [3.792, 8.26, 23.52], [0.957, 4.831, 17.95], [3.791, 1.262, 23.514], [5.208, 8.336, 16.357], [9.038, 4.761, 23.518], [5.157, 4.761, 22.046], [9.879, 4.744, 19.829], [9.042, 8.261, 23.521], [8.991, 10.012, 21.564], [8.98, 9.807, 16.156], [6.271, 3.01, 21.761], [3.742, 6.51, 21.563], [6.6, 8.263, 23.572], [3.059, 1.357, 15.877], [1.018, 10.009, 21.76], [7.911, 8.106, 15.533], [5.159, 1.26, 22.044], [7.745, 10.01, 23.15], [6.27, 6.512, 21.758], [0.474, 0.401, 15.651], [9.101, 6.334, 16.006], [7.36, 1.531, 14.382], [5.956, 1.685, 12.826], [10.378, 2.954, 17.898], [1.252, 0.873, 12.536], [3.887, 3.24, 15.711], [1.457, 2.985, 14.488], [10.132, 6.51, 17.953], [5.538, 1.774, 15.706], [0.549, 9.328, 13.884], [3.958, 0.069, 13.382], [3.442, 2.514, 13.053], [5.162, 10.308, 17.91], [5.089, 4.766, 16.155], [7.423, 3.417, 18.329], [1.238, 1.238, 17.315], [4.903, 2.904, 17.869], [0.933, 5.117, 13.888], [4.306, 9.923, 15.497], [7.676, 9.62, 17.735], [8.956, 0.046, 14.246], [2.389, 1.346, 19.195], [1.106, 8.228, 17.818]]}, "notes_on_the_results": {"known_limit": "Where our DFT code holds a lanthanide's 4f shell in the core, it uses pslibrary's PAW files with an added f projector. That projector was set by agreement with VASP, so a repeat in VASP isn't wholly independent. "}, "run_times": ["melt and quench of 2 cells with the learned potential PET-MAD, 64 runs (168 atoms): 2,068 to 5,717 s each on 4 vCPUs (AMD EPYC, Intel Xeon).", "r²SCAN relaxation in our DFT code, 128 runs (168 atoms): 324 to 1,745 s each on 16 vCPUs (AMD EPYC, Intel Xeon).", "HSE06 single point in our DFT code, 4 runs (168 atoms): 558 to 1,203 s each on 16 vCPUs (AMD EPYC, Intel Xeon)."]}